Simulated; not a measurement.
{"formula": "MgTeO4", "space_group": "P2/c", "property": "lattice thermal conductivity", "of": {"temperature_K": 300}, "method": {"name": "the phonons' Boltzmann equation with three-phonon, four-phonon and isotope scattering, and wave-like tunnelling between branches, on forces from r²SCAN", "program": "The DFT code, phono3py 4.13 and FourPhonon 1.3, with our own scripts for the force constants", "known_error": "In our test of r²SCAN near 300 K on 44 crystals that are bonded in three dimensions, it lay typically 13% above single crystals' measured values and 50% above polycrystals', and one in ten was off by a factor of 2."}, "notes": ["The conductivity is a mean over directions, for the perfect lattice as it is at 0 K, whether or not that survives to this temperature.", "The force constants were fitted to the forces in 118 randomly displaced supercells, with Born charges found by perturbation theory with r²SCAN.", "The strongest bonds set the cubic forces' share, which says little of a loosely held atom.", "The carriers' medians are weighted by the heat that each mode carries, and that of the free path needn't be the product of the other two. These medians follow whichever modes still carry the heat, so more scattering can raise them.", "Branches are counted from the lowest at each wavevector.", "The phonons' mesh has 729 wavevectors, and a listed mode's share of the heat is that of all its equivalent wavevectors together. The modes nearest Γ also stand for the longer waves that the mesh misses, so their shares, and those of the lowest frequencies, depend on the mesh.", "Tunnelling between branches is in the conductivity, and is left out of the shares of the heat and of the medians.", "The crystal is taken as perfectly ordered, and any mixing of its elements on one kind of site, as in a solid solution, would usually lower the conductivity, and greatly if their masses differ widely.", "An element's sites are numbered in the order in which the structure lists them.", "Wavevectors q are in the reciprocal axes of the conventional cell.", "The values leave out spin–orbit coupling.", "The remaining notes are on the crystal's structure and ground state.", "The gap in r²SCAN is typically 20 to 30% too narrow, by our tests."], "structure": {"cell": {"a": 4.689, "b": 5.599, "c": 5.038, "beta": 93.11}, "sites": [["Mg", "2e", 0, 0.1525, 0.25], ["Te", "2f", 0.5, 0.6662, 0.25], ["O", "4g", 0.24, 0.1229, 0.5949], ["O", "4g", 0.2818, 0.395, 0.0665]], "relaxed_in": "r²SCAN", "starting_structure": "a calculated one from the Materials Project"}, "values": {"conductivity_W_per_m_K": 13, "conductivity_by_axis_W_per_m_K": {"a": 12, "b": 10, "c": 16}, "principal_conductivities_W_per_m_K": [10, 11, 17], "isotopically_pure_conductivity_W_per_m_K": 13, "conductivity_in_100_nm_grains_W_per_m_K": 7.6, "conductivity_by_axis_within_one_100_nm_grain_W_per_m_K": {"a": 6.6, "b": 6.5, "c": 9.4}, "frequency_below_which_heat_is_carried_in_100_nm_grains_cm-1": {"50%": 109, "90%": 334}, "percent_of_heat_by_the_lowest_three_branches_in_100_nm_grains": 67, "lattice_thermal_diffusivity_mm2_per_s": 4.7, "isochoric_heat_capacity_MJ_per_m3_K": 2.68, "heat_carriers": {"median_free_path_nm": 59, "median_speed_km_per_s": 3.5, "median_lifetime_ps": 13, "percent_of_heat_capacity_that_carries_half_the_heat": 0.97}, "frequency_below_which_heat_is_carried_cm-1": {"50%": 83, "90%": 274}, "percent_of_heat_by_frequency_cm-1": {"0 to 50": 21, "50 to 100": 41, "100 to 150": 18, "150 to 200": 3, "200 to 250": 5, "250 to 300": 5, "300 to 350": 2, "350 to 400": 2, "over 400": 4}, "percent_of_heat_by_branch": {"1": 29, "2": 22, "3": 28, "4": 2, "5": 1, "6": 1, "7 to 36": 16}, "modes_that_carry_the_most_heat": [{"branch": 3, "at": "q = (1/9, 0, 0)", "equivalent_wavevectors": 2, "frequency_cm-1": 51, "speed_km_per_s": 6.6, "lifetime_ps": 65, "percent_of_heat": 4.0}, {"branch": 3, "at": "q = (0, 0, 1/9)", "equivalent_wavevectors": 2, "frequency_cm-1": 55, "speed_km_per_s": 7.5, "lifetime_ps": 55, "percent_of_heat": 4.0}, {"branch": 1, "at": "q = (1/9, 1/9, 0)", "equivalent_wavevectors": 4, "frequency_cm-1": 35, "speed_km_per_s": 3.4, "lifetime_ps": 130, "percent_of_heat": 3.4}, {"branch": 3, "at": "q = (0, 1/9, 1/9)", "equivalent_wavevectors": 4, "frequency_cm-1": 68, "speed_km_per_s": 6.7, "lifetime_ps": 27, "percent_of_heat": 2.6}, {"branch": 3, "at": "q = (0, 1/9, 0)", "equivalent_wavevectors": 2, "frequency_cm-1": 43, "speed_km_per_s": 6.3, "lifetime_ps": 47, "percent_of_heat": 2.1}, {"branch": 2, "at": "q = (1/9, 1/9, −1/9)", "equivalent_wavevectors": 4, "frequency_cm-1": 50, "speed_km_per_s": 4.0, "lifetime_ps": 47, "percent_of_heat": 1.5}, {"branch": 1, "at": "q = (1/9, 0, −1/9)", "equivalent_wavevectors": 2, "frequency_cm-1": 40, "speed_km_per_s": 3.8, "lifetime_ps": 90, "percent_of_heat": 1.5}, {"branch": 3, "at": "q = (1/9, 1/9, 1/9)", "equivalent_wavevectors": 4, "frequency_cm-1": 92, "speed_km_per_s": 6.3, "lifetime_ps": 18, "percent_of_heat": 1.4}], "heat_capacity_weighted_anharmonic_linewidth_percent_of_frequency": 1.0, "cubic_forces_at_classical_thermal_displacements_percent_of_harmonic": 13, "four_phonon_percent_of_heat_carrying_phonons_scattering": 3, "tunnelling_percent_of_conductivity": 2}, "ground_state": {"method": "r²SCAN", "program": "dft", "energy_above_hull_meV_per_atom": 0, "magnetic_order": "none"}, "notes_on_the_results": {"notes": ["The direction of the lowest principal value lies along b.", "The conductivity would be 3% higher without four-phonon scattering, and unchanged in the relaxation-time approximation.", "Our own correction for the longest sound waves, which phono3py's mesh samples poorly, gives 14% of the conductivity.", "The grains' walls are taken to scatter every phonon. The conductivity in grains includes 0.29 W/(m K) of tunnelling, which was calculated again with the walls' scattering added to the modes' widths. The values by axis within one grain include tunnelling.", "By the fitted force constants, the lowest optical mode at Γ is 165 cm⁻¹, moving the atoms mostly along a, with 72% of its kinetic energy on Te and 25% on O (18% on O1); and the lowest mode of the waves that double the cell, at q = (0, 1/2, 0), is 94 cm⁻¹, moving the atoms mostly along c, with 77% of its kinetic energy on Te and 21% on O (17% on O2). A mode can be low because its atoms are heavy, so these shares needn't show which atom is held most loosely.", "A separate calculation of its harmonic spectrum, by frozen waves, found no imaginary mode at its own wavevectors."]}, "run_times": {"this_property": ["Drawing of randomly displaced supercells: 2 s on 4 vCPUs (AMD EPYC).", "r²SCAN single point, 40 runs: from 5 s (48 atoms, 12 k-points) to 13 s (60 atoms, 2×2×2 k-mesh) on 16 vCPUs, summing to 5.6 min.", "r²SCAN single point, 82 runs: from 5 s (36 atoms, 2×2×2 k-mesh) to 47 s (36 atoms, 12 k-points) on 4 vCPUs, summing to 22 min.", "r²SCAN DFPT permittivity and Born charges with their ground state (12 atoms, 108 k-points, further k-points of its own for the field's response): 20 s on 4 vCPUs (AMD EPYC 9R45).", "phono3py and FourPhonon, phonon Boltzmann transport with three-phonon scattering and randomly sampled four-phonon processes, after a fit of force constants to given forces (12 atoms, 729 three-phonon q-points): 6.5 min on 16 vCPUs (AMD EPYC).", "Together these used 4.7 vCPU-hours."]}}